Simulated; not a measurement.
{"formula": "Na3Tl3CaI8", "space_group": "R-3m", "property": "relaxed structure and formation energy", "method": {"name": "r²SCAN+rVV10", "program": "our DFT code"}, "notes": ["A learned potential took the relaxation's first steps, and DFT finished it. No distortion of lower symmetry was looked for, except any that an order of spins or orbitals brings, so the crystal may be unstable against one.", "The values with spin–orbit coupling rest on a further run, with no atom moved. All the others leave it out. In our tests on six compounds, our DFT code and VASP differed by 0.01 eV per atom on average in the coupling's effect on the formation energy.", "The hull is built from a list of measured and predicted phases of these elements, in the same method. Most of those were relaxed by a learned potential and then loosely by DFT, which in a few left the potential's cell as it was.", "Without spin–orbit coupling, which lowers free atoms of Tl, Pb, Bi and Po, the cohesive energy is too high.", "A label such as I1 counts that element's sites, in the structure's order.", "The formation energy is relative to bcc Na, hcp Tl, fcc Ca and solid I₂.", "Our list of phases has no other structure of this formula, so none was compared.", "Without spin–orbit coupling, the gap in r²SCAN+rVV10 of a halide of Tl or Pb is typically about 10% too narrow.", "With spin–orbit coupling a gap in r²SCAN+rVV10 is usually too narrow, so it needn't be nearer the real one than the gap without."], "structure": {"cell": {"a": 9.181, "c": 24.168}, "sites": [["Na", "9d", 0.5, 0, 0.5], ["Tl", "9e", 0.5, 0, 0], ["Ca", "3b", 0, 0, 0.5], ["I", "6c", 0, 0, 0.2406], ["I", "18h", 0.1642, 0.8358, 0.5732]], "relaxed_in": "r²SCAN+rVV10", "before_relaxation": {"source": "a calculated one from the Alexandria database", "space_group": "R-3m", "cell": {"a": 9.426, "c": 24.474}, "sites": [["Na", "9d", 0.5, 0, 0.5], ["Tl", "9e", 0.5, 0, 0], ["Ca", "3b", 0, 0, 0.5], ["I", "6c", 0, 0, 0.2408], ["I", "18h", 0.1611, 0.8389, 0.5724]]}}, "values": {"formation_energy_eV_per_atom": -1.229, "energy_above_hull_meV_per_atom": 24, "cohesive_energy_eV_per_atom": 2.85, "band_gap_eV": 2.97, "gap_is_direct": false, "least_direct_gap_eV": 3.47, "density_g_per_cm3": 4.91, "volume_Å3_per_atom": 39.2, "magnetic_order": "none", "formation_energy_with_spin_orbit_eV_per_atom": -1.186, "band_gap_with_spin_orbit_eV": 2.68, "least_direct_gap_with_spin_orbit_eV": 3.09, "dimensions_of_bonding": 3, "is_polar": false, "nearest_neighbours_Å": {"Ca–I": 3.15, "Na–I": 3.2, "Tl–I": 3.47}, "neighbours": {"Na": "6 I at 3.20 Å [NaI₆ octahedron, angles 87 to 93°]", "Tl": "6 I at 3.47 Å [TlI₆ octahedron, angles 81 to 99°]", "Ca": "6 I at 3.15 Å [CaI₆ octahedron]", "I1": "3 Na at 3.20 Å and 3 Tl at 3.47 Å", "I2": "1 Ca at 3.15 Å, 2 Na at 3.20 Å and 2 Tl at 3.47 Å"}, "lowest_mixture_of_other_formulas": [{"formula": "Tl4CaI6", "space_group": "Pbam", "share_of_atoms": 0.489, "formation_energy_eV_per_atom": -1.04, "structure_is_by_analogy": true}, {"formula": "NaI", "space_group": "Fm-3m", "share_of_atoms": 0.4, "formation_energy_eV_per_atom": -1.472, "structure_is_from": "the Materials Project"}, {"formula": "TlCaI3", "space_group": "Cmcm", "share_of_atoms": 0.111, "formation_energy_eV_per_atom": -1.406, "structure_is_from": "the Materials Project"}], "energy_above_that_mixture_meV_per_atom": 24}, "notes_on_the_results": {"notes": ["Through its 6 I, Na shares edges with 4 Na, 4 Tl and 2 Ca, and corners with 6 Tl. Through its 6 I, Tl shares edges with 4 Na, 4 Tl and 2 Ca, and corners with 6 Na. Through its 6 I, Ca shares edges with 6 Na and 6 Tl.", "No moments survive from a start with parallel spins.", "The band gap is indirect, from the zone-boundary point k = (0, 0, 1.5) to Γ. The least direct gap lies at the zone-boundary point k = (0, 0, 1.5). Here k is in the reciprocal axes of the conventional cell."], "on_the_method": {"known_error": "On compounds with a large volume per atom in our tests, it missed measured formation enthalpies by 0.06 eV per atom and volumes by 1.7% on average. Its competing phases and elements may have used any of our builds. Put on one zero, their energies agreed within 0.13 meV per atom in nine of ten, but about one magnetic run in fifty ended in another state."}}, "run_times": {"relaxation_and_ground_state": ["The learned potential PET-MAD, first guess at the structure, which DFT may not use (15 atoms): 12 s on 4 vCPUs (AMD EPYC).", "Our DFT code, r²SCAN+rVV10 single point, 2 runs (15 atoms, 16 k-points): 17 s and 21 s (spin-polarised) on 4 vCPUs (Intel Xeon).", "Our DFT code, r²SCAN+rVV10 relaxation, 2 runs (15 atoms): 9 s (16 k-points, 6 steps) and 11 s (4×4×4 k-mesh, 2 steps) on 16 vCPUs (Intel Xeon).", "Our DFT code, r²SCAN+rVV10 single point with band energies (15 atoms, 16 k-points, bands at 30 k-points): 20 s on 16 vCPUs (Intel Xeon).", "Our DFT code, r²SCAN+rVV10 single point with band energies (15 atoms, 16 k-points, bands at 7 k-points): 24 s on 4 vCPUs (Intel Xeon).", "Our DFT code, r²SCAN+rVV10+SOC single point with band energies, 2 runs (15 atoms, 16 k-points): 32 s (bands at 9 k-points) and 38 s (with a search for the band edges over many further k-points) on 16 vCPUs (Intel Xeon).", "Together these used 34 vCPU-minutes."]}}